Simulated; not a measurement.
{"formula": "SrTeO3", "space_group": "P2_1/c", "property": "infrared spectrum", "method": {"name": "r²SCAN, from the harmonic vibrations at Γ and the Born charges", "program": "dft", "known_error": "In our tests of r²SCAN on 200 measured infrared and Raman lines of 41 crystals, half of the frequencies were within 1.6% and nine in ten within 7%, soft ones worst, but no intensity was compared with a measurement."}, "notes": ["By symmetry, the optical modes are 15Ag + 15Bg, seen in Raman spectra alone; and 14Au + 13Bu, seen in infrared spectra alone.", "The lines are at their harmonic, transverse frequencies. Stability away from Γ wasn't calculated. Only some are described one by one, mostly the strongest. Intensities are areas, averaged over directions and for a mole of the formula as it's written. A relative one has the largest as 100, and is null where symmetry forbids the line. Brackets give the direction of the field that is absorbed. Only the main shares of the kinetic energy are given. A line with no motion named may still stretch bonds.", "The values leave out spin–orbit coupling.", "The remaining notes are on the crystal's structure and ground state.", "The gap in r²SCAN is typically 20 to 30% too narrow, by our tests."], "caution": "Some of these results are doubtful; see the notes after them.", "structure": {"cell": {"a": 6.796, "b": 7.237, "c": 8.719, "beta": 126.77}, "sites": [["Sr", "4e", 0.1389, 0.1286, 0.3694], ["Te", "4e", 0.3723, 0.669, 0.6052], ["O", "4e", 0.0884, 0.6836, 0.9801], ["O", "4e", 0.2222, 0.0296, 0.9371], ["O", "4e", 0.3937, 0.5901, 0.819]], "relaxed_in": "r²SCAN", "starting_structure": "a calculated one from the Materials Project"}, "values": {"infrared_active_lines": 27, "strongest_line_cm-1": 688, "its_intensity_km_per_mol": 524, "total_intensity_km_per_mol": 2567, "highest_polar_longitudinal_frequency_cm-1": 795, "lines": [{"frequency_cm-1": 63, "symmetry": "Bg", "relative_intensity": null, "raman_active": true, "kinetic_energy": "Te 48%, Sr 36%, O 16%", "motion": "shifts TeO₃ groups"}, {"frequency_cm-1": 168, "symmetry": "Bu (⊥ b)", "relative_intensity": 19, "raman_active": false, "kinetic_energy": "Sr 57%, O 24%, Te 19%"}, {"frequency_cm-1": 205, "symmetry": "Au (∥ b)", "relative_intensity": 19, "raman_active": false, "kinetic_energy": "O 73%, Sr 25%", "motion": "turns TeO₃ groups"}, {"frequency_cm-1": 308, "symmetry": "Bu (⊥ b)", "relative_intensity": 16, "raman_active": false, "kinetic_energy": "O 90%", "motion": "bends TeO₃ groups"}, {"frequency_cm-1": 344, "symmetry": "Bu (⊥ b)", "relative_intensity": 30, "raman_active": false, "kinetic_energy": "O 90%", "motion": "bends TeO₃ groups"}, {"frequency_cm-1": 668, "symmetry": "Au (∥ b)", "relative_intensity": 92, "raman_active": false, "kinetic_energy": "O 88%", "motion": "stretches Te–O antisymmetrically"}, {"frequency_cm-1": 671, "symmetry": "Bu (⊥ b)", "relative_intensity": 81, "raman_active": false, "kinetic_energy": "O 87%", "motion": "stretches Te–O antisymmetrically"}, {"frequency_cm-1": 688, "symmetry": "Bu (⊥ b)", "relative_intensity": 100, "raman_active": false, "kinetic_energy": "O 89%", "motion": "stretches Te–O antisymmetrically"}, {"frequency_cm-1": 764, "symmetry": "Bu (⊥ b)", "relative_intensity": 14, "raman_active": false, "kinetic_energy": "O 92%", "motion": "stretches Te–O"}, {"frequency_cm-1": 769, "symmetry": "Au (∥ b)", "relative_intensity": 21, "raman_active": false, "kinetic_energy": "O 93%", "motion": "stretches Te–O symmetrically"}], "all_absorbing_lines_cm-1": [80, 86, 88, 94, 109, 134, 139, 146, 168, 174, 181, 191, 192, 205, 229, 288, 308, 344, 356, 371, 381, 668, 671, 688, 709, 764, 769], "their_relative_intensities": [0, 0, 0, 3, 11, 1, 13, 8, 19, 6, 0, 4, 4, 19, 9, 14, 16, 30, 0, 13, 8, 92, 81, 100, 1, 14, 21]}, "ground_state": {"method": "r²SCAN", "program": "dft", "energy_above_hull_meV_per_atom": 0, "magnetic_order": "none"}, "notes_on_the_results": {"notes": ["The second strongest line, at 668 cm⁻¹, is 92% as strong as the strongest, so a small error could make them change places.", "The Born charges, as means over directions and each element's atoms, are 2.62 for Sr, 2.87 for Te and −1.83 for O."]}, "run_times": {"this_property": ["r²SCAN DFPT Γ-point phonons, permittivity and Born charges with their ground state (20 atoms, 36 k-points, 4×4×4 k-mesh for the field's response in a reduced basis): 5.8 min on 16 vCPUs (AMD EPYC)."]}}